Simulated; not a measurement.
{"formula": "Sb", "space_group": "R-3m", "property": "sound speeds, the Debye temperature, and rough estimates of the thermal conductivity", "method": {"name": "Christoffel's equation for sound, starting from the crystal as relaxed in revPBE", "program": "dft", "run_in": "revPBE", "by_quantity": ["Debye temperature, longitudinal speed of sound, transverse speed of sound: revPBE, from the elastic constants"], "in_general": "The elastic constants, from strained cells in the ground state's own method, give the speeds and the Debye temperature. Cahill's model gives the conductivity of a glass, and Slack's formula a rough one for the crystal, with no scattering calculated and the anharmonicity guessed from Poisson's ratio. In our test on 51 measured crystals, with r²SCAN's elastic constants, Slack's was typically off by a factor of 2.6, either way. The ground state's own program gives the stresses. Our own scripts fit the elastic constants to them, and apply the published formulas.", "caveats": ["revPBE has no long-range dispersion forces, so any speed that rests on contacts between neutral layers, chains or molecules is unsure."]}, "notes": ["revPBE has no long-range dispersion forces, so any speed that rests on contacts between neutral layers, chains or molecules is unsure."], "structure": {"cell": {"a": 4.392, "c": 11.822}, "sites": [["Sb", "6c", 0, 0, 0.2311]], "relaxed_in": "revPBE", "starting_structure": "a measured one from the Crystallography Open Database"}, "values": {"longitudinal_sound_speed_of_a_polycrystal_in_km/s": 2.98, "shear_sound_speed_of_a_polycrystal_in_km/s": 1.8, "Debye_mean_of_the_sound_speeds_in_km/s": 1.87, "highest_sound_speed_in_any_direction_in_km/s": 3.87, "lowest_sound_speed_in_any_direction_in_km/s": 1.35, "acoustic_impedance_of_a_polycrystal_in_MRayl": 18.3, "Debye_temperature_from_the_elastic_constants_in_K": 174, "least_lattice_thermal_conductivity_at_300_K_by_Cahill's_model_in_W/(m_K)": 0.35, "lattice_thermal_conductivity_at_300_K_by_Slack's_formula_in_W/(m_K)": null}, "notes_on_the_results": {"notes": ["Sound, from the elastic constants by the DFT code's revPBE: in a polycrystal 2.98 km/s lengthwise and 1.80 in shear, from a bulk modulus of 28.3 GPa, a shear modulus of 19.8 GPa and a density of 6.14 g/cm³. Its acoustic impedance is 18.3 MRayl.", "The three waves' speeds in km/s are 3.65, 2.56 and 1.38 along a; 2.03, 1.89 and 1.89 along c. Over all directions they range from 1.35 to 3.87.", "Debye temperature: 174 K, from a mean speed of 1.87 km/s, which is over the single crystal's directions and weights the slowest waves most.", "Cahill's model gives 0.35 W/(m K) at 300 K for the conductivity that its lattice would have as a glass, which is roughly the least that it could have.", "In revPBE it is a metal, whose electrons carry and scatter heat, so Slack's estimate is left out."]}, "run_times": {"this_calculation": ["revPBE relaxation in a fixed cell for the elastic constants, 4 runs (2 atoms, 19×19×19 k-mesh): from 26 s (4 steps) to 43 s (5 steps) on 16 vCPUs, summing to 2.1 min."]}}